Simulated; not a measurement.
{"property": "hyperfine couplings of a paramagnetic defect, as ESR and ENDOR would see them", "host": "quartz-type GeO₂", "formula": "GeO2", "defect": "Y on a site of Ge", "symbol": "Y_Ge", "charge": 1, "spin_S": "1", "method": "Every coupling is calculated by DFT, and not measured, in the plane-wave PAW program VASP 6.6.1 (a patched build), with the tensors as in Szász, Hornos, Marsman and Gali (Phys. Rev. B 88, 075202). Each is under its method's name: the screened hybrid HSE06; DD-PBE0, an unscreened hybrid with a share of 1/ε∞ = 0.339 of exact exchange (with ε∞ from r²SCAN in our DFT code); the meta-GGA r²SCAN; or the GGA PBEsol. With less exact exchange a trapped carrier tends to spread further. The cell has 126 sites, on r²SCAN's lattice from our DFT code, with the Γ point alone, a cutoff of 400 eV and the PAW files Ge_d_GW, O and Y_sv. The starting structure and the spin came from an earlier search over sites, shapes and spins, in r²SCAN and HSE06 in our DFT code. HSE06 relaxed it at that spin, aiming at forces under 0.05 eV/Å. Each method was then made self-consistent at that one structure and spin, from HSE06's orbitals. The contact term includes VASP's perturbative term for the core's polarisation at O, which VASP finds with a GGA's potential in every method. It leaves out the frozen core's polarisation at Ge and Y. No zero-field splitting is given, since this method can't give one for spins on heavier atoms or on separate anions. The calculation is scalar-relativistic, with no spin–orbit coupling, and so has no g shift and no orbital term. It has no vibrations either. Nuclear spins, moments and abundances are from EasySpin's table, after Stone (IAEA INDC(NDS)-0658 and 0650).", "lab_check": "For nuclei other than transition-metal guests' own, the method passed its check against 73 measured couplings of 45 centres: HSE06's median error in a coupling's size was 7%, with 65 within 30%. DD-PBE0's was 7%, r²SCAN's 10% and PBEsol's 19%. HSE06's median error in 16 measured quadrupole couplings' sizes was 8%, and 58 of 71 centres had the point group of their source's model. Signs weren't checked, and many of the measured values were read from abstracts or from others' tables. Another 8 measured centres have no finished calculation.", "known_error": "In tests in HSE06 on a few centres, the largest coupling of the atom with the most spin changed by up to 7% in a cell twice as large (5 centres, in SiC, AlN, Si₃N₄ and HfO₂), by up to 3% with a higher cutoff and finer grids (9 centres), and by under 1% when relaxed further (10). In the first two of those tests, weaker couplings changed by up to 11% and 6%. All of those were at the Γ point. For five more centres in smaller cells of InGaZnO₄, In₂O₃ and ZnO, three of them at a mean-value point, the higher cutoff and finer grids changed none by over 4%. In narrower gaps the spin reaches further, and the errors are larger: for Se⁺ in Si, in PBEsol, 512 sites on a mesh changed the nearest Si's coupling by about 20%, and a weaker one by over a factor of two. Each PAW file was tested on a few small radicals or free ions, against all-electron X2C in PySCF in the same functional, with the coupling's operator by our own code. Each isotope below has VASP's error in a for the worst test with s-like spin, and for the worst with pure p or d spin, whose a comes from polarisation alone, where there was such a test. Those errors are percentages of the all-electron HSE06 value, and a positive one lies on the side away from zero. With p or d spin, much of r²SCAN's and PBEsol's difference from HSE06 in a is this error in the core's treatment, so b and the atoms' spins compare the functionals more fairly. The field gradients weren't tested in that way. Quadrupole couplings of B, Zn, Ga, Ge and In may be somewhat off. Searching 61 defects again, with three times the random moves, found a lower state at 7 of their 183 stable charges (4%).", "definitions": "Couplings are for H = S·A·I, with the state's whole spin S, and include the sign of the isotope's magnetic moment. The isotropic part a is the contact term. The axial part b is half of the dipolar principal value of largest size, so an axial tensor has a + 2b along its axis and a − b across it. At g = 2, 28.0 MHz splits a line by 1 mT. Vzz is the electric field gradient's principal value of largest size, and η is |Vxx − Vyy|/|Vzz|. In the methods other than HSE06, b and Vzz are from the principal values whose axes lie nearest to HSE06's. An atom's spin is the net spin, in electrons, of all the space that is nearer to it than to any other atom, so a vacancy's is shared among its neighbours. The parts by angular momentum are those within its PAW sphere, which misses much of a diffuse orbital and can take in some of a neighbour's. Places are in Å from the defect's middle. They and the axes are in the Cartesian frame of the primitive cell below. A small v is a vacancy.", "notes": ["The search met a lower state, at this charge or another, in which the host had rearranged further or another defect had formed. That state wasn't taken as a start.", "Another state, with Sz = 0, was relaxed too, and in HSE06 lies 0.01 eV above this one, which is too close to tell which is the ground state. That one has opposed spins, and so is a mixture of spin states, whose own energies usually lie further apart."], "structure_in_HSE06": {"in_words": "One Y lies between the sites, with 7 O at 2.01 to 2.87 Å. A 4-fold site of Ge is empty, 1.73 Å from the Y.", "atoms_as_element_x_y_z_spin": ["Y -0.77 0.05 0.39 -0.01", "O 1.76 -0.51 -1.60 0.97", "O 1.51 0.43 1.15 0.92", "O -0.41 1.51 -0.94 0.02", "O -0.08 -1.86 -0.01 0.04", "O -1.08 1.76 2.03 0.00", "O -3.08 0.54 0.93 0.00"]}, "spin_on_all_atoms_by_element": {"HSE06": {"Ge": -0.01, "O": 2.02, "Y": -0.01}, "DD-PBE0": {"Ge": -0.01, "O": 2.02, "Y": -0.01}, "r²SCAN": {"Ge": -0.02, "O": 2.03, "Y": -0.01}, "PBEsol": {"Ge": -0.01, "O": 2.02, "Y": -0.01}}, "isotopes": {"⁸⁹Y": {"I": "1/2", "γ/2π_MHz/T": -2.095, "natural_abundance_percent": 100.0, "tests_on_radicals": {"with pure d spin": "none", "with s-like spin": {"all_electron_a_in_HSE06_MHz": -782, "VASP's_error_percent": {"HSE06": 3, "r²SCAN": 4, "PBEsol": 3}}, "VASP's_error_in_b_in_HSE06_percent": 8}}, "¹⁷O": {"I": "5/2", "γ/2π_MHz/T": -5.774, "Q_barn": -0.0256, "natural_abundance_percent": 0.038, "tests_on_radicals": {"with s-like spin": {"all_electron_a_in_HSE06_MHz": -275, "VASP's_error_percent": {"HSE06": 3, "r²SCAN": 15, "PBEsol": 6}}, "with pure p spin": {"all_electron_a_in_HSE06_MHz": -58.8, "VASP's_error_percent": {"HSE06": 5, "r²SCAN": 69, "PBEsol": 19}}, "VASP's_error_in_b_in_HSE06_percent": 2}}, "⁷³Ge": {"I": "9/2", "γ/2π_MHz/T": -1.49, "Q_barn": -0.19, "natural_abundance_percent": 7.73, "tests_on_radicals": {"with s-like spin": {"all_electron_a_in_HSE06_MHz": -209, "VASP's_error_percent": {"HSE06": -3, "r²SCAN": -4, "PBEsol": 0}}, "with pure p spin": {"all_electron_a_in_HSE06_MHz": -60.2, "VASP's_error_percent": {"HSE06": -12, "r²SCAN": -18, "PBEsol": 1}}, "VASP's_error_in_b_in_HSE06_percent": -1}}}, "about_the_shells": "No symmetry was imposed on the runs. The approximate point group has those of the crystal's operations that keep the nearby atoms within 0.07 Å (0.2 Å in a flexible network, if its bonds match), and the main spins and their couplings within 15%, in HSE06 or on a mesh if one was run. Spins and tensors are averaged over it, since the supercell and its k-point often have less symmetry than the defect. Where they split like nuclei by more than that, the group found is too low. A shell is the nuclei of one element that lie about as far from the defect's middle and whose principal values match within about 5% of the largest, by symmetry or by chance. Its values are their mean, and its place, neighbours and axis are those of one of them. Only the defect's own atoms, those with the most spin and the most strongly coupled are given, and none that lies nearly as close to the defect's image in the next cell. The values are for one frozen structure, whose spin can be gathered on fewer atoms than ESR finds. A real centre that hops or tunnels between like distortions shows their average, and one on another of the host's sites may differ.", "approximate_point_group": "C1", "shells": [{"nucleus": "⁸⁹Y", "count": 1, "role": "the defect's own", "place_Å": "-0.77 0.05 0.39", "from_the_nearest_atom_with_the_most_spin_Å": 3.27, "neighbours": "7 O at 2.01 to 2.87 Å", "spin_on_each_atom": {"HSE06": -0.008, "DD-PBE0": -0.006, "r²SCAN": -0.01, "PBEsol": -0.01}, "spin_in_its_sphere_in_HSE06": {"s": -0.001, "p": -0.004, "d": -0.009}, "isotropic_a_MHz": {"HSE06": 2.79, "DD-PBE0": 2.81, "r²SCAN": 3.12, "PBEsol": 3.37}, "axial_b_MHz": {"HSE06": 0.06, "DD-PBE0": 0.07, "r²SCAN": 0.09, "PBEsol": -0.05}, "principal_values_in_HSE06_MHz": [2.91, 2.78, 2.69], "axis_of_b_in_HSE06": "0.95 0.10 0.29"}, {"nucleus": "¹⁷O", "count": 1, "place_Å": "1.51 0.43 1.15", "from_the_nearest_atom_with_the_most_spin_Å": 2.91, "neighbours": "1 Ge at 1.81 Å and 1 Y at 2.44 Å", "spin_on_each_atom": {"HSE06": 0.919, "DD-PBE0": 0.945, "r²SCAN": 0.843, "PBEsol": 0.651}, "spin_in_its_sphere_in_HSE06": {"s": 0.013, "p": 0.727}, "isotropic_a_MHz": {"HSE06": -23.4, "DD-PBE0": -26.8, "r²SCAN": -48.0, "PBEsol": -10.6}, "core's_part_of_a_in_HSE06_MHz": 57.5, "axial_b_MHz": {"HSE06": -67.6, "DD-PBE0": -69.1, "r²SCAN": -62.9, "PBEsol": -47.6}, "principal_values_in_HSE06_MHz": [-159, 45.1, 43.5], "axis_of_b_in_HSE06": "-0.17 -0.10 0.98", "quadrupole_coupling_eQVzz/h_MHz": {"HSE06": -14.1, "DD-PBE0": -14.5, "r²SCAN": -12.6, "PBEsol": -8.27}, "η_in_HSE06": 0.75}, {"nucleus": "¹⁷O", "count": 1, "role": "the one with the most spin in HSE06", "place_Å": "1.76 -0.51 -1.60", "neighbours": "1 Ge at 1.78 Å", "spin_on_each_atom": {"HSE06": 0.967, "DD-PBE0": 0.975, "r²SCAN": 0.96, "PBEsol": 0.942}, "spin_in_its_sphere_in_HSE06": {"s": 0.012, "p": 0.757}, "isotropic_a_MHz": {"HSE06": -21.6, "DD-PBE0": -24.7, "r²SCAN": -49.9}, "core's_part_of_a_in_HSE06_MHz": 59.9, "axial_b_MHz": {"HSE06": -67.9, "DD-PBE0": -68.8, "r²SCAN": -65.4, "PBEsol": -50.2}, "principal_values_in_HSE06_MHz": [-157, 48.7, 44.0], "axis_of_b_in_HSE06": "-0.57 -0.52 0.63", "quadrupole_coupling_eQVzz/h_MHz": {"HSE06": -14.5, "DD-PBE0": -14.7, "r²SCAN": -13.7, "PBEsol": -9.69}, "η_in_HSE06": 0.86}, {"nucleus": "¹⁷O", "count": 1, "place_Å": "-0.08 -1.86 -0.01", "from_the_nearest_atom_with_the_most_spin_Å": 2.78, "neighbours": "1 Ge at 1.71 Å and 1 Y at 2.07 Å", "spin_on_each_atom": {"HSE06": 0.035, "DD-PBE0": 0.026, "r²SCAN": 0.062, "PBEsol": 0.147}, "spin_in_its_sphere_in_HSE06": {"s": 0.002, "p": 0.031}, "isotropic_a_MHz": {"HSE06": -9.37, "DD-PBE0": -8.71, "r²SCAN": -12.7, "PBEsol": -11.9}, "core's_part_of_a_in_HSE06_MHz": 2.4, "axial_b_MHz": {"HSE06": -3.12, "DD-PBE0": -2.42, "r²SCAN": -5.15, "PBEsol": -11.1}, "principal_values_in_HSE06_MHz": [-15.6, -6.41, -6.09], "axis_of_b_in_HSE06": "0.83 0.35 -0.43", "quadrupole_coupling_eQVzz/h_MHz": {"HSE06": -5.8, "DD-PBE0": -5.89, "r²SCAN": -5.55, "PBEsol": -5.1}, "η_in_HSE06": 0.23}, {"nucleus": "⁷³Ge", "count": 1, "place_Å": "2.40 -2.04 -2.23", "from_the_nearest_atom_with_the_most_spin_Å": 1.78, "neighbours": "4 O at 1.73 to 1.78 Å", "spin_on_each_atom": {"HSE06": -0.005, "DD-PBE0": -0.006, "r²SCAN": -0.008, "PBEsol": -0.007}, "spin_in_its_sphere_in_HSE06": {"s": -0.008, "p": -0.012, "d": 0.007}, "isotropic_a_MHz": {"HSE06": 12.4, "DD-PBE0": 12.6, "r²SCAN": 12.9, "PBEsol": 13.5}, "axial_b_MHz": {"HSE06": -0.25, "DD-PBE0": -0.28, "r²SCAN": -0.24, "PBEsol": -0.18}, "principal_values_in_HSE06_MHz": [12.9, 12.4, 11.9], "quadrupole_coupling_eQVzz/h_MHz": {"HSE06": -9.6, "DD-PBE0": -9.73, "r²SCAN": -9.13, "PBEsol": -9.71}, "η_in_HSE06": 0.85}, {"nucleus": "¹⁷O", "count": 1, "place_Å": "1.67 -0.53 3.76", "from_the_nearest_atom_with_the_most_spin_Å": 5.36, "neighbours": "2 Ge at 1.75 to 1.76 Å", "spin_on_each_atom": {"HSE06": 0.025, "DD-PBE0": 0.02, "r²SCAN": 0.033, "PBEsol": 0.036}, "spin_in_its_sphere_in_HSE06": {"s": 0.002, "p": 0.022}, "isotropic_a_MHz": {"HSE06": -7.77, "DD-PBE0": -7.39, "r²SCAN": -9.28, "PBEsol": -6.96}, "core's_part_of_a_in_HSE06_MHz": 1.68, "axial_b_MHz": {"HSE06": -2.32, "DD-PBE0": -1.94, "r²SCAN": -3.0, "PBEsol": -2.95}, "principal_values_in_HSE06_MHz": [-12.4, -5.47, -5.43], "axis_of_b_in_HSE06": "0.19 -0.44 0.88", "quadrupole_coupling_eQVzz/h_MHz": {"HSE06": -7.31, "DD-PBE0": -7.38, "r²SCAN": -6.99, "PBEsol": -7.04}, "η_in_HSE06": 0.7}, {"nucleus": "⁷³Ge", "count": 1, "place_Å": "2.37 1.98 1.53", "from_the_nearest_atom_with_the_most_spin_Å": 4.04, "neighbours": "4 O at 1.72 to 1.81 Å", "spin_on_each_atom": {"HSE06": -0.008, "DD-PBE0": -0.008, "r²SCAN": -0.01, "PBEsol": -0.007}, "spin_in_its_sphere_in_HSE06": {"s": -0.006, "p": -0.014, "d": 0.004}, "isotropic_a_MHz": {"HSE06": 9.26, "DD-PBE0": 9.45, "r²SCAN": 9.23, "PBEsol": 8.27}, "axial_b_MHz": {"HSE06": 0.22, "DD-PBE0": 0.26, "r²SCAN": 0.22, "PBEsol": 0.14}, "principal_values_in_HSE06_MHz": [9.7, 9.11, 8.95], "axis_of_b_in_HSE06": "0.53 0.78 0.32", "quadrupole_coupling_eQVzz/h_MHz": {"HSE06": -30.5, "DD-PBE0": -31.9, "r²SCAN": -27.0, "PBEsol": -22.3}, "η_in_HSE06": 0.35}, {"nucleus": "¹⁷O", "count": 1, "place_Å": "-0.41 1.51 -0.94", "from_the_nearest_atom_with_the_most_spin_Å": 3.03, "neighbours": "1 Ge at 1.70 Å and 1 Y at 2.01 Å", "spin_on_each_atom": {"HSE06": 0.021, "DD-PBE0": 0.013, "r²SCAN": 0.044, "PBEsol": 0.077}, "spin_in_its_sphere_in_HSE06": {"s": 0.001, "p": 0.019}, "isotropic_a_MHz": {"HSE06": -1.63, "DD-PBE0": -1.4, "r²SCAN": -3.19, "PBEsol": -2.01}, "core's_part_of_a_in_HSE06_MHz": 1.57, "axial_b_MHz": {"HSE06": -1.93, "DD-PBE0": -1.36, "r²SCAN": -3.69, "PBEsol": -5.85}, "principal_values_in_HSE06_MHz": [-5.49, 0.44, 0.16], "axis_of_b_in_HSE06": "0.92 -0.14 0.36", "quadrupole_coupling_eQVzz/h_MHz": {"HSE06": -5.29, "DD-PBE0": -5.36, "r²SCAN": -4.88, "PBEsol": -4.67}, "η_in_HSE06": 0.17}], "agreement_between_methods": {"about": "Each is against HSE06. The overlap is 1 − Σ|s − s′|/Σ(|s| + |s′|) over all atoms, and is 1 where their spins are the same. The counts and the mean are over the shells above that have a principal value of 5 MHz or more in HSE06, and the mean is of the changes' sizes, in the principal value whose axis lies nearest to that of HSE06's largest.", "DD-PBE0": {"overlap_of_the_atoms'_spins": 0.98, "shells_with_the_same_sign_of_a": "7 of 7", "same_strongest_shell": true, "mean_change_in_the_largest_principal_value_percent": 9}, "r²SCAN": {"overlap_of_the_atoms'_spins": 0.95, "shells_with_the_same_sign_of_a": "7 of 7", "same_strongest_shell": false, "mean_change_in_the_largest_principal_value_percent": 27}, "PBEsol": {"overlap_of_the_atoms'_spins": 0.85, "shells_with_the_same_sign_of_a": "7 of 7", "same_strongest_shell": false, "mean_change_in_the_largest_principal_value_percent": 50}}, "host_crystal": {"space_group": "P3_121", "primitive_cell_Å": ["4.9873 0.0000 0.0000", "-2.4936 4.3191 0.0000", "0.0000 0.0000 5.6746"], "supercell_matrix": [[0, 1, -2], [2, -1, 0], [-3, -2, 0]], "nearest_image_Å": 12.4}, "run_times": ["a rough start in PBEsol or PBEsol+U, an HSE06 relaxation, and the couplings in HSE06 and then in the three other methods, in VASP (126 atoms): 6,707 s on 16 vCPUs (Intel Xeon).", "a rough start in PBEsol or PBEsol+U and an HSE06 relaxation of the other state, in VASP (126 atoms): 3,673 s on 16 vCPUs (AMD EPYC)."]}